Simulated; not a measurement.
{"formula": "Ba2PtAuIn4", "space_group": "Amm2", "property": "optical response and colour of a metal", "method": {"name": "r²SCAN", "program": "dft", "known_error": "In our tests on 21 metals, its reflectance near 633 nm missed the measured one by 4 percentage points in the median, but by 19 to 28 in copper, TiN and AuAl₂, and in an earlier test by 38 in VN."}, "notes": ["The spectrum is that of independent particles, without local fields or spin–orbit coupling. The free electrons' damping isn't calculated, but taken as 0.1 eV. The transitions between bands are smeared by 0.1 eV, and their lifetimes, which would smooth peaks and dips, are left out.", "A reflectance is a flat surface's at normal incidence, and the colour is that of its mirror reflection in daylight. They and ε are means over polarisations. The film is free-standing and has that mean ε, and the sunlight is AM1.5G. The sphere is far smaller than the wavelength, and a value for a range is a mean over photon energy.", "The lowest plasmon is taken as the first energy at which ε₁ rises through zero with an ε₂ under 2, or under 5 if that zero is sharp. The strongest peak of energy loss can lie far higher. Over 8 eV ε₁ often grazes zero, so the plasmon can be many eV wide, and another zero could have counted. Its energy hasn't been tested against measurement."], "structure": {"cell": {"a": 8.029, "b": 4.546, "c": 12.268}, "sites": [["Ba", "2a", 0, 0, 0], ["Ba", "2b", 0.5, 0, 0.0988], ["Pt", "2a", 0, 0, 0.2731], ["Au", "2b", 0.5, 0, 0.8208], ["In", "4c", 0.1881, 0, 0.7142], ["In", "4c", 0.3015, 0, 0.385]], "relaxed_in": "r²SCAN", "starting_structure": "a calculated one from the Open Quantum Materials Database"}, "values": {"unscreened_plasma_energy_of_free_electrons_eV": 3.84, "least_unscreened_plasma_energy_over_polarisations_eV": 3.22, "polarisation_of_plasmon_and_onset": "along a", "lowest_plasmon_eV": 9.99, "interband_onset_eV": null, "reflectance_percent": {"450 nm": 50, "550 nm": 53, "633 nm": 52, "650 nm": 53}, "permittivity_at_633_nm": {"ε1": -0.93, "ε2": 17}, "interband_ε2": {"0.5 eV": 52, "0.75 eV": 39, "1 eV": 23, "1.25 eV": 20, "1.5 eV": 21, "2 eV": 16, "3 eV": 12, "5 eV": 4.8}, "plasmonic_quality_−ε1/ε2_at_633_nm": 0.06, "colour_CIELAB": {"L*": 78, "a*": -1, "b*": 2, "C*": 2}, "sunlight_absorbed_by_an_opaque_piece_percent": 43, "daylight_through_a_10_nm_film_percent": 27, "width_of_hyperbolic_range_eV": 0.0, "absorption_of_a_small_sphere_in_water_um2_per_um3": {"400 to 700 nm": 19, "700 to 1350 nm": 6.6}, "mean_interband_ε2_from_800_to_2500_nm": 29}, "ground_state": {"method": "r²SCAN", "program": "dft", "energy_above_hull_meV_per_atom": 18, "magnetic_order": "none"}, "notes_on_the_results": {"notes": ["The free electrons' plasma energy is 3.84 eV (4.2 along a, 4.1 along b and 3.2 along c). The plasmon is given for light polarised along a, where the crystal conducts best. That polarisation's ε₁ first rises through zero at 1.82 eV, but with an ε₂ of 16 that is too damped to count as a plasmon. The lowest zero that is sharp, or has little loss, is the plasmon at 9.99 eV.", "For light polarised along a, the ε₂ of the transitions between bands is already over 1 at 0.3 eV, the lowest energy that is looked at, so no onset is given. A clear window, in which it stays under 1 just above the plasmon, is looked for only where the plasmon lies under 5 eV.", "At 633 nm, by axis, ε is 1.6 + 18i along a, −0.63 + 19i along b and −3.8 + 14i along c. Depending on the polarisation, it reflects 50% along a, 53% along b and 54% along c, a contrast of 4 points.", "The absorption of a small sphere of it in water has no strong, clear peak between 0.5 and 5 eV, but rises to 105 μm² per μm³ by 5 eV. The sphere's plasmon needs ε₁ near −3.5 and a small ε₂.", "From 3.84 eV to 4.76 eV, ε₁ is negative for one polarisation and positive for another, and that is the widest of several such stretches. But to count as hyperbolic it has to be larger in size than ε₂ in both, and no such range is 0.05 eV wide. Within that stretch it comes nearest at 4.04 eV, where ε is −5.1 + 5.4i along a, −4.0 + 8.0i along b and 0.86 + 5.8i along c."]}, "run_times": {"this_property": ["r²SCAN single point with independent-particle optics (8 atoms, 300 k-points, 133 bands, k·p interpolation between the k-points): 3.0 min on 4 vCPUs (AMD EPYC)."]}}